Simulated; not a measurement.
{"formula": "Cs2SnSb2S6", "space_group": "P-3", "property": "Mössbauer parameters", "of": {"nucleus": "121Sb"}, "method": {"name": "r²SCAN+rVV10", "program": "dft", "known_error": "In our tests its isomer shifts missed 16 measured ones by 0.5 mm/s on average, and its quadrupole couplings missed 83 measured ones of various elements, three of them Sb's, by 10% in the median."}, "notes": ["The parameters are for atoms at rest. Velocities are for the γ ray of 37.13 keV. The coupling is eQVzz, for the ground level's tabulated quadrupole moment Q of −543 mb (Stone, IAEA, INDC(NDS)-0833, 2021).", "The isomer shift is against InSb, from the density at the nucleus by a straight line that is fitted to the measured shifts of 16 sites. In our tests that line put InSb itself at +0.47 mm/s, and not at zero. How well it ranks similar crystals hasn't been tested.", "Spin–orbit coupling is left out, which can move the gradients at and beside Sn and Sb. In our tests it moved some heavy elements' by next to nothing, and Bi's in Bi₂Se₃ by over half.", "The remaining notes are on the crystal's structure and ground state.", "The gap in r²SCAN+rVV10 is typically 20 to 30% too narrow, by our tests."], "structure": {"cell": {"a": 6.945, "c": 7.915}, "sites": [["Cs", "2d", "1/3", "2/3", 0.4212], ["Sn", "1a", 0, 0, 0], ["Sb", "2d", "1/3", "2/3", 0.9563], ["S", "6g", 0.116, 0.3271, 0.7937]], "relaxed_in": "r²SCAN+rVV10", "starting_structure": "a calculated one, made by putting other elements into a structure from the Materials Project or the Crystallography Open Database and relaxing it with the learned potential PET-OMat"}, "values": {"sites": {"Sb": {"isomer_shift_mm_per_s": -2.99, "quadrupole_coupling_mm_per_s": 12.72, "Vzz_1e21_V_per_m2": -29.0, "asymmetry": 0, "Vzz_axis": "along c"}}}, "ground_state": {"method": "r²SCAN+rVV10", "program": "dft", "energy_above_hull_meV_per_atom": 0, "magnetic_order": "none"}, "notes_on_the_results": {"notes": ["By Löwdin's projections, Sb's valence shell holds 1.71 s and 2.52 p electrons, of which the p orbital along the axis of Vzz holds 1.03 electrons, and the two across it 0.74 each on average. These counts move charge from anions to cations, so they compare only between sites with like neighbours, and to about 0.03 electron. In our tests such counts followed large changes of a gradient, but not always those of about 10%. In a few test crystals an s electron was worth about −19 mm/s of shift, and a p electron +1."]}, "run_times": {"this_property": ["r²SCAN+rVV10 single point with electric field gradients (11 atoms, 135 k-points): 34 s on 4 vCPUs (Intel Xeon).", "r²SCAN+rVV10 single point (11 atoms, 135 k-points): 43 s on 4 vCPUs (Intel Xeon).", "Together these used 5.1 vCPU-minutes."]}}